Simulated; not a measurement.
{"formula": "YMgZr2", "space_group": "P4mm", "property": "electric field gradients and quadrupole couplings", "method": {"name": "r²SCAN", "program": "dft", "known_error": "In our tests on 74 crystals, none a known magnet or with a U, 83 quadrupole couplings lay typically 10% from the measured ones, but small ones can be far off, and in four salts with nearly degenerate d orbitals Fe's Mössbauer splittings were mostly 1.6 to 3 times too large."}, "notes": ["The gradients are for atoms at rest. Vzz is the tensor's principal value of largest size. A coupling is the size of eQVzz/h, for the isotope's tabulated quadrupole moment Q (Stone, IAEA, INDC(NDS)-0833, 2021). A site's number counts its element's sites in the structure's order.", "The gradients are those of the magnetic state, whose order, uneven filling of the orbitals or slight distortion can give a site a gradient or an asymmetry that the structure's symmetry forbids. Where it makes a site's atoms differ, the largest is given. An NQR line leaves out the hyperfine field of that order, which would split it."], "caution": "Some of these results are doubtful; see the notes after them.", "values": {"sites": {"Y": {"Vzz_1e21_V_per_m2": -5.52, "asymmetry": 0.0}, "Mg": {"Vzz_1e21_V_per_m2": -0.83, "asymmetry": 0.0, "Vzz_axis": "along c", "isotope": "25Mg", "quadrupole_coupling_size_MHz": 3.97, "highest_NQR_line_MHz": 1.19}, "Zr1": {"Vzz_1e21_V_per_m2": 2.15, "asymmetry": 0.0, "isotope": "91Zr", "quadrupole_coupling_size_MHz": 9.14, "highest_NQR_line_MHz": 2.74}, "Zr2": {"Vzz_1e21_V_per_m2": 0.64, "asymmetry": 0.0, "isotope": "91Zr", "quadrupole_coupling_size_MHz": 2.71, "highest_NQR_line_MHz": 0.813}}}, "structure": {"cell": {"a": 3.258, "c": 9.525}, "sites": [["Y", "1a", 0, 0, 0], ["Mg", "1b", 0.5, 0.5, 0.2657], ["Zr", "1a", 0, 0, 0.5075], ["Zr", "1b", 0.5, 0.5, 0.7336]], "relaxed_in": "r²SCAN", "starting_structure": "a calculated one from the Alexandria database"}, "ground_state": {"method": "r²SCAN", "program": "dft", "energy_above_hull_meV_per_atom": 103, "magnetic_order": "ferromagnetic", "kind_of_order_is_decided_in_this_method": false}, "notes_on_the_results": {"notes": ["At Y, Zr1 and Zr2, a coarser mesh of k-points may change the gradient by up to a quarter, or by 0.04 × 10²¹ V/m² where it is small.", "The remaining notes are on the crystal's structure and ground state.", "The magnetic order is undecided, since the lowest states are too close to rank with confidence. DFT often gives a metal weak moments that the real one lacks, so this one's may not be real."]}, "run_times": {"this_property": ["r²SCAN single point with electric field gradients, 2 runs (4 atoms, spin-polarised): 39 s (3,888 k-points) and 85 s (10,000 k-points) on 16 vCPUs (AMD EPYC)."]}}